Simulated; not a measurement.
{"formula": "Cu3Sn4O12", "space_group": "Im-3", "property": "optical response and colour of a metal", "method": {"name": "r²SCAN", "program": "dft", "known_error": "In our tests on 21 metals, its reflectance near 633 nm missed the measured one by 4 percentage points in the median, but by 19 to 28 in copper, TiN and AuAl₂, and in an earlier test by 38 in VN."}, "notes": ["The spectrum is that of independent particles, without local fields or spin–orbit coupling. The free electrons' damping isn't calculated, but taken as 0.1 eV. The transitions between bands are smeared by 0.1 eV, and their lifetimes, which would smooth peaks and dips, are left out.", "A reflectance is a flat surface's at normal incidence, and the colour is that of its mirror reflection in daylight. They and ε are means over polarisations. The film is free-standing and has that mean ε, and the sunlight is AM1.5G. The sphere is far smaller than the wavelength, and a value for a range is a mean over photon energy. The dip is the lowest clear local minimum from 390 to 750 nm, and its place is only rough.", "These are the figures of the magnetic order that is given, and can change much with that order. The plasma energy and colour can be far off if the moments are false.", "The lowest plasmon is taken as the first energy at which ε₁ rises through zero with an ε₂ under 2, or under 5 if that zero is sharp. The strongest peak of energy loss can lie far higher.", "The remaining notes are on the crystal's structure and ground state.", "Without a U, r²SCAN can turn an insulating oxide or halide with moments into a metal.", "r²SCAN can give a metal moments that are too large, or that the real one lacks, and can choose the wrong order."], "caution": "The crystal's structure or ground state is in some doubt; see the notes after the results.", "structure": {"cell": {"a": 7.586}, "sites": [["Cu", "6b", 0, 0.5, 0.5], ["Sn", "8c", 0.25, 0.25, 0.25], ["O", "24g", 0, 0.1726, 0.3235]], "relaxed_in": "r²SCAN", "starting_structure": "a calculated one from the Materials Project"}, "values": {"unscreened_plasma_energy_of_free_electrons_eV": 0.9, "lowest_plasmon_eV": 0.41, "interband_onset_eV": 1.33, "width_of_clear_window_above_plasmon_eV": 0.92, "reflectance_percent": {"450 nm": 18, "550 nm": 21, "633 nm": 27, "650 nm": 27}, "permittivity_at_633_nm": {"ε1": 7.5, "ε2": 4.9}, "dip_in_reflectance": {"wavelength_nm": 410, "reflectance_percent": 16}, "interband_ε2": {"0.5 eV": 0.0, "0.75 eV": 0.0, "1 eV": 0.0, "1.25 eV": 0.2, "1.5 eV": 2.3, "2 eV": 5.1, "3 eV": 2.6, "5 eV": 2.5}, "colour_CIELAB": {"L*": 54, "a*": 2, "b*": 5, "C*": 6}, "sunlight_absorbed_by_an_opaque_piece_percent": 80, "daylight_through_a_10_nm_film_percent": 66, "absorption_of_a_small_sphere_in_water_um2_per_um3": {"400 to 700 nm": 10, "700 to 1350 nm": 1.4}, "mean_interband_ε2_from_800_to_2500_nm": 0.49}, "ground_state": {"method": "r²SCAN", "program": "dft", "energy_above_hull_meV_per_atom": 69, "magnetic_order": "ferromagnetic", "kind_of_order_is_decided_in_this_method": false}, "notes_on_the_results": {"notes": ["With the transitions between bands, the lowest plasmon lies at 0.41 eV, where the mean ε₁ rises through zero and ε₂, with the free electrons' part, is 1.1.", "Up to 8 eV, the mean ε₂ of the transitions between bands has local peaks of 2.5 at 1.5 eV, 4.7 at 2.0 eV, 4.1 at 2.5 eV and 5.4 at 4.2 eV. It first reaches 1 at 1.33 eV. It stays under 1 from the plasmon up to 1.33 eV, which is a clear window of 0.92 eV.", "Between 0.5 and 5 eV, a small sphere of it in water absorbs with its most prominent peak at 4.60 eV, where its cross-section for each volume is 46 μm² per μm³ and ε is 1.6 + 3.7i. The sphere's plasmon needs ε₁ near −3.5 and a small ε₂.", "The remaining notes are on the crystal's structure and ground state.", "The magnetic order is undecided, since the lowest states are too close to rank with confidence."]}, "run_times": {"this_property": ["r²SCAN single point with independent-particle optics (19 atoms, 8×8×8 k-mesh, 71 empty bands, spin-polarised): 9.6 min on 16 vCPUs (AMD EPYC)."]}}